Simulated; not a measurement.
{"formula": "ScPtIn2", "space_group": "Cmcm", "property": "electric field gradients and quadrupole couplings", "method": {"name": "r²SCAN", "program": "dft", "known_error": "These runs use's own PAW data, which differ from the ground state's."}, "notes": ["The gradients are for atoms at rest. Vzz is the tensor's principal value of largest size. A coupling is the size of eQVzz/h, for the isotope's tabulated quadrupole moment Q (Stone, IAEA, INDC(NDS)-0833, 2021).", "Spin–orbit coupling is left out, which can move the gradients at and beside Pt and In. In our tests it moved some heavy elements' by next to nothing, and Bi's in Bi₂Se₃ by over half.", "We haven't compared a gradient at Pt with measurement, so the known error doesn't cover it."], "caution": "Some of these results are doubtful; see the notes after them.", "values": {"sites": {"Sc": {"Vzz_1e21_V_per_m2": 4.29, "asymmetry": 0.8, "isotope": "45Sc", "quadrupole_coupling_size_MHz": 22.8, "highest_NQR_line_MHz": 4.55}, "Pt": {"Vzz_1e21_V_per_m2": 9.67, "asymmetry": 0.27, "Vzz_axis": "along c"}, "In": {"Vzz_1e21_V_per_m2": 6.42, "asymmetry": 0.01, "isotope": "115In", "quadrupole_coupling_size_MHz": 120, "highest_NQR_line_MHz": 20.0}}}, "structure": {"cell": {"a": 4.268, "b": 10.137, "c": 7.63}, "sites": [["Sc", "4c", 0, 0.0722, 0.25], ["Pt", "4c", 0, 0.7844, 0.25], ["In", "8f", 0, 0.3638, 0.0478]], "relaxed_in": "r²SCAN", "starting_structure": "a calculated one from the Alexandria database"}, "ground_state": {"method": "r²SCAN", "program": "dft", "energy_above_hull_meV_per_atom": 39, "magnetic_order": "none"}, "notes_on_the_results": {"notes": ["By Löwdin's projections in the DFT code, Pt's d orbitals hold 9.06 electrons, and dxy + dx²−y² − (dxz + dyz)/2 − dz² is +0.02, with z along the axis of Vzz. These counts move charge from anions to cations, so they compare only between sites with like neighbours, and to about 0.03 electron. A positive imbalance makes Vzz more positive, but uneven p orbitals, which aren't counted, often outweigh it.", "The gradient at Pt is what is left of large parts that cancel.", "At Sc and In, a coarser mesh of k-points may change the gradient by up to a quarter, or by 0.04 × 10²¹ V/m² where it is small.", "Where the asymmetry is near 1, Vzz's sign and axis say little."]}, "run_times": {"this_property": ["r²SCAN single point with electric field gradients (8 atoms, 2,520 k-points): 60 s on 4 vCPUs (Intel Xeon).", "r²SCAN single point with electric field gradients on a coarser k-mesh as a check (8 atoms, 1,344 k-points): 70 s on 4 vCPUs (Intel Xeon).", "r²SCAN single point (8 atoms, 540 k-points): 21 s on 4 vCPUs (AMD EPYC).", "Together these used 10 vCPU-minutes."]}}